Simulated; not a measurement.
{"formula": "LaZr3", "space_group": "P4/mmm", "property": "optical response and colour of a metal", "method": {"name": "r²SCAN", "program": "dft", "known_error": "In our tests on 21 metals, its reflectance near 633 nm missed the measured one by 4 percentage points in the median, but by 19 to 28 in copper, TiN and AuAl₂, and in an earlier test by 38 in VN."}, "notes": ["The spectrum is that of independent particles, without local fields or spin–orbit coupling. The free electrons' damping isn't calculated, but taken as 0.1 eV. The transitions between bands are smeared by 0.1 eV, and their lifetimes, which would smooth peaks and dips, are left out.", "A reflectance is a flat surface's at normal incidence, and the colour is that of its mirror reflection in daylight. They and ε are means over polarisations. The film is free-standing and has that mean ε, and the sunlight is AM1.5G. The sphere is far smaller than the wavelength, and a value for a range is a mean over photon energy.", "r²SCAN misplaces the f levels of La, so the transitions from or to them are unreliable.", "The lowest plasmon is taken as the first energy at which ε₁ rises through zero with an ε₂ under 2, or under 5 if that zero is sharp. The strongest peak of energy loss can lie far higher. Over 8 eV ε₁ often grazes zero, so the plasmon can be many eV wide, and another zero could have counted. Its energy hasn't been tested against measurement."], "values": {"unscreened_plasma_energy_of_free_electrons_eV": 4.65, "least_unscreened_plasma_energy_over_polarisations_eV": 4.06, "polarisation_of_plasmon_and_onset": "across c", "lowest_plasmon_eV": 12.7, "interband_onset_eV": null, "reflectance_percent": {"450 nm": 63, "550 nm": 64, "633 nm": 68, "650 nm": 69}, "permittivity_at_633_nm": {"ε1": -13, "ε2": 22}, "interband_ε2": {"0.5 eV": 74, "0.75 eV": 46, "1 eV": 48, "1.25 eV": 49, "1.5 eV": 39, "2 eV": 21, "3 eV": 12, "5 eV": 6.0}, "plasmonic_quality_−ε1/ε2_at_633_nm": 0.59, "colour_CIELAB": {"L*": 84, "a*": 2, "b*": 2, "C*": 3}, "sunlight_absorbed_by_an_opaque_piece_percent": 32, "daylight_through_a_10_nm_film_percent": 21, "width_of_hyperbolic_range_eV": 0.0, "absorption_of_a_small_sphere_in_water_um2_per_um3": {"400 to 700 nm": 15, "700 to 1350 nm": 3.3}, "mean_interband_ε2_from_800_to_2500_nm": 49}, "structure": {"cell": {"a": 3.238, "c": 9.984}, "sites": [["La", "1a", 0, 0, 0], ["Zr", "1b", 0, 0, 0.5], ["Zr", "2h", 0.5, 0.5, 0.2796]], "relaxed_in": "r²SCAN", "starting_structure": "a calculated one from the Alexandria database"}, "ground_state": {"method": "r²SCAN", "program": "dft", "energy_above_hull_meV_per_atom": 132, "magnetic_order": "none"}, "notes_on_the_results": {"notes": ["The free electrons' plasma energy is 4.65 eV (4.9 across c and 4.1 along c). The plasmon is given for light polarised across c, where the crystal conducts best. With the transitions between bands, the lowest plasmon lies at 12.70 eV, where that polarisation's ε₁ rises through zero and ε₂, with the free electrons' part, is 0.85.", "For light polarised across c, the ε₂ of the transitions between bands is already over 1 at 0.3 eV, the lowest energy that is looked at, so no onset is given. A clear window, in which it stays under 1 just above the plasmon, is looked for only where the plasmon lies under 5 eV.", "At 633 nm, depending on the polarisation, it reflects 67% across c and 71% along c, a contrast of 4 points.", "The absorption of a small sphere of it in water has no strong, clear peak between 0.5 and 5 eV, but rises to 88 μm² per μm³ by 5 eV. The sphere's plasmon needs ε₁ near −3.5 and a small ε₂."]}, "run_times": {"this_property": ["r²SCAN single point with independent-particle optics (4 atoms, 588 k-points, 147-point k-mesh for the optics, 83 bands, k·p interpolation between the k-points): 23 s on 4 vCPUs (AMD EPYC)."]}}